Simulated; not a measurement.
{"formula": "C10H10Br2CdN2S2", "space_group": "Fdd2", "property": "electric field gradients and quadrupole couplings", "method": {"name": "r²SCAN+rVV10", "program": "dft", "known_error": "In our tests on 74 crystals, 83 quadrupole couplings of various elements lay typically 10% from the measured ones, and within 25% four times in five, though small ones can be far off."}, "notes": ["The gradients are for atoms at rest. Vzz is the tensor's principal value of largest size. A coupling is the size of eQVzz/h, for the isotope's tabulated quadrupole moment Q (Stone, IAEA, INDC(NDS)-0833, 2021). A site's number counts its element's sites in the structure's order.", "Our tests had no ²H, and no ¹⁴N in a molecule. Where water or a CH₃, NH₃ or NH₄ group turns, a measured coupling is an average, and can be far smaller.", "The remaining notes are on the crystal's structure and ground state.", "In a crystal of molecules, the gap in r²SCAN+rVV10 was typically 35 to 45% narrower than by G₀W₀ in our tests."], "caution": "Some of these results are doubtful; see the notes after them.", "values": {"sites": {"N": {"Vzz_1e21_V_per_m2": -2.96, "asymmetry": 0.84, "isotope": "14N", "quadrupole_coupling_size_MHz": 1.46, "highest_NQR_line_MHz": 1.4}, "H1": {"Vzz_1e21_V_per_m2": 2.88, "asymmetry": 0.16, "isotope": "2H", "quadrupole_coupling_size_MHz": 0.199, "highest_NQR_line_MHz": 0.157}, "H2": {"Vzz_1e21_V_per_m2": 2.8, "asymmetry": 0.07, "isotope": "2H", "quadrupole_coupling_size_MHz": 0.193, "highest_NQR_line_MHz": 0.148}, "H3": {"Vzz_1e21_V_per_m2": 2.85, "asymmetry": 0.03, "isotope": "2H", "quadrupole_coupling_size_MHz": 0.197, "highest_NQR_line_MHz": 0.149}, "H4": {"Vzz_1e21_V_per_m2": 2.82, "asymmetry": 0.07, "isotope": "2H", "quadrupole_coupling_size_MHz": 0.195, "highest_NQR_line_MHz": 0.149}, "H5": {"Vzz_1e21_V_per_m2": 2.74, "asymmetry": 0.09, "isotope": "2H", "quadrupole_coupling_size_MHz": 0.19, "highest_NQR_line_MHz": 0.146}, "Cd": {"Vzz_1e21_V_per_m2": -5.86, "asymmetry": 0.46}, "C1": {"Vzz_1e21_V_per_m2": -2.68, "asymmetry": 0.7}, "C2": {"Vzz_1e21_V_per_m2": 2.82, "asymmetry": 0.23}, "C3": {"Vzz_1e21_V_per_m2": 4.44, "asymmetry": 0.07}, "C4": {"Vzz_1e21_V_per_m2": 2.49, "asymmetry": 0.41}, "C5": {"Vzz_1e21_V_per_m2": -3.48, "asymmetry": 0.67}, "S": {"Vzz_1e21_V_per_m2": 19.7, "asymmetry": 0.5, "isotope": "33S", "quadrupole_coupling_size_MHz": 33.0, "highest_NQR_line_MHz": 17.2}, "Br": {"Vzz_1e21_V_per_m2": 20.3, "asymmetry": 0.36, "Vzz_axis": "towards a neighbouring Cd", "isotope": "79Br", "quadrupole_coupling_size_MHz": 152, "highest_NQR_line_MHz": 77.5}}}, "structure": {"cell": {"a": 12.939, "b": 28.383, "c": 7.822}, "sites": [["N", "16b", 0.0526, 0.14, 0], ["H", "16b", -0.0003, 0.1614, 0.0599], ["H", "16b", -0.0195, 0.4006, 0.0223], ["H", "16b", -0.0055, 0.3124, 0.0442], ["H", "16b", 0.1107, 0.0264, 0.948], ["H", "16b", 0.1297, 0.199, 0.9143], ["Cd", "8a", 0, 0, 0.2686], ["C", "16b", 0.0405, 0.0926, 0.0148], ["C", "16b", 0.044, 0.384, 0.0892], ["C", "16b", 0.0521, 0.3349, 0.1023], ["C", "16b", 0.1168, 0.0644, 0.9389], ["C", "16b", 0.1313, 0.1608, 0.9161], ["S", "16b", 0.068, 0.4275, 0.6181], ["Br", "16b", 0.0879, 0.2762, 0.6956]], "relaxed_in": "r²SCAN+rVV10", "starting_structure": "a measured one from the Crystallography Open Database"}, "ground_state": {"method": "r²SCAN+rVV10", "program": "dft", "energy_above_hull_meV_per_atom": 198, "magnetic_order": "none"}, "notes_on_the_results": {"notes": ["By Löwdin's projections, Br's p orbital along the axis of Vzz holds 1.80 electrons, and the two across it 1.93 each on average. These counts move charge from anions to cations, so they compare only between sites with like neighbours, and to about 0.03 electron. In our tests an imbalance of under 0.2 electron followed the gradient poorly.", "Where the asymmetry is near 1, Vzz's sign and axis say little."]}, "run_times": {"this_property": ["r²SCAN+rVV10 single point with electric field gradients (54 atoms, 75 k-points): 26 s on 16 vCPUs (AMD EPYC).", "r²SCAN+rVV10 single point (54 atoms, 75 k-points): 44 s on 16 vCPUs (AMD EPYC).", "Together these used 19 vCPU-minutes."]}}